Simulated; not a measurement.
{"formula": "Cs2NaScBr6", "space_group": "Fm-3m", "property": "effective masses", "method": {"name": "r²SCAN+rVV10 without spin–orbit coupling or phonons, as the bare bands' conductivity masses, averaged over each edge's carriers at 300 K", "program": "The DFT code and BoltzTraP2 26.3.1"}, "notes": ["The distance to the next band is the least at one k-point, among the states within 0.1 eV of the edge.", "Spin–orbit coupling splits a degenerate valence top, and in our tests on nine cubic crystals made the holes' density-of-states mass 1.8 times lighter.", "The remaining notes are on the crystal's structure and ground state.", "The gap of a halide in r²SCAN+rVV10 is typically 25 to 35% too narrow, by our tests."], "caution": "Some of these results are doubtful; see the notes after them.", "values": {"electron_mass_mₑ": 3.5, "electron_density_of_states_mass_mₑ": 11, "effective_density_of_conduction_states_at_300_K_per_cm3": 9.3e+20, "conduction_bottom_at": "X", "distance_to_the_next_conduction_band_eV": 0.0, "hole_mass_mₑ": 1.7, "hole_density_of_states_mass_mₑ": 6.6, "effective_density_of_valence_states_at_300_K_per_cm3": 4.3e+20, "valence_top_at": "Γ", "distance_to_the_next_valence_band_eV": 0.0}, "structure": {"cell": {"a": 10.977}, "sites": [["Cs", "8c", 0.25, 0.25, 0.25], ["Na", "4a", 0, 0, 0], ["Sc", "4b", 0.5, 0.5, 0.5], ["Br", "24e", 0.2597, 0, 0]], "relaxed_in": "r²SCAN+rVV10", "starting_structure": "a calculated one from the Materials Project"}, "ground_state": {"method": "r²SCAN+rVV10", "program": "dft", "energy_above_hull_meV_per_atom": 0, "magnetic_order": "none"}, "notes_on_the_results": {"notes": ["Three bands meet at the valence top, to within 5 meV.", "HSE06 puts the conduction bottom at Γ, so the electrons' masses may differ from these."], "on_the_method": {"known_error": "We have no test on bands as narrow as its electrons', whose masses depend strongly on the functional, and whose real carriers often hop as small polarons, while in our tests the holes' masses of nine semiconductors were 13% off HSE06's."}}, "run_times": {"this_property": ["r²SCAN+rVV10 single point with band energies, 3 runs (10 atoms, 3×3×3 k-mesh): from 4 s (bands at 1 k-point) to 14 s (bands at 16 k-points) on 4 vCPUs (Intel Xeon), summing to 25 s.", "r²SCAN+rVV10 single point with band energies, 4 runs (10 atoms, 3×3×3 k-mesh): from 7 s (bands at 76 k-points) to 13 s (bands at 320 k-points) on 16 vCPUs, summing to 40 s.", "BoltzTraP2, band interpolation and Boltzmann transport (10 atoms, 9 bands, 236 irreducible k-points): 10 s on 4 vCPUs (Intel Xeon).", "Together these used 13 vCPU-minutes."]}}